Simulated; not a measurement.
{"fragment": "CO", "formula": "CO", "covered_by": "C*, 10 in the cell, or 8.9 a nm²", "face": "Mo(110)", "about": "Part of a network of reactions for the thermal atomic layer deposition of Mo on itself. The slab was cut from the crystal at rev-vdW-DF2's lattice (a = 3.149 Å), and is 6.7 Å thick, with its lowest 50% of atoms held. In rev-vdW-DF2's tests of this slab with Cl, CO and an adatom, a finer k-mesh than the energies' moved an energy of adsorption by up to 0.03 eV (1.5%), a wider cell (where the site was the same) by 0.02 eV (0.8%), and more held layers by 0.02 eV (0.9%), where the percentages are of those energies' mean size. ", "method": "Plane-wave PAW DFT in our DFT code. rev-vdW-DF2 made the structures and vibrations, from starts that learned potentials proposed, and r²SCAN+rVV10, optB88-vdW and RPBE are single points on those structures. optB88-vdW is close kin to rev-vdW-DF2, so their agreement shows little. RPBE has no dispersion, so it binds large fragments too weakly, to the slab and to each other. A star marks what is adsorbed. Energies are electronic, with no zero-point energy unless they say so. PET-MAD ran with D3 dispersion. The slab is Mo64, with its lowest 32 atoms held, in a cell of 1.12 nm² by 22.5 Å, with a dipole correction. Its k-mesh is 2×2 shifted for structures and 3×3 for energies, which are extrapolated from a Gaussian smearing of 0.2 eV. Each energy had a search for lower electronic states. rev-vdW-DF2's also tested for a magnet, and the other methods have spin only where it found one. In a bond or a structure the slab's atoms are marked (s) and the layer's (l), and z is from the slab's highest atom under the layer alone. Atoms count as bonded within 1.22 times the sum of their covalent radii plus 0.1 Å, and hollows of different stacking aren't told apart. Wavenumbers are with the slab held still, so by the reduced mass the stretch of a bond to one of its atoms is too low, by up to about half where that atom is much the lighter. The layer is held still too, so the stretch of a heavy atom's bond to one of its light atoms can be several times too low. The layer's copies are spectators, and whatever the equation names is added to them. Every structure has that same count, which stay whole on the slab but are arranged anew, and its energy is taken against the layer alone, as its own search arranged it, which needn't be the lowest way. What is added can squeeze the spectators into the rest of a small cell, which can cost more than on a wide face at this coverage. Only a metal atom that is added, bare or in a complex, may bond to spectators, and not if one of its ligands is their like. Any other bond to one counts as another species, and so as another step. Whether such a layer would form, or last at a process's temperature, isn't tested here.", "the_layer_alone_in_rev-vdW-DF2": {"copies_by_their_bonds": {"C to 3 Mo": 3, "C to 5 Mo": 3, "C to 6 Mo": 2, "C to 4 Mo": 2}, "copies_under_a_slab_atom": 4, "it_rebuilds_the_face": "It moves atoms of the slab by up to about 1.5 Å."}, "known_errors": ["Against 9 binding energies of H, O and small molecules on Ru, Rh and Ir, derived from measurements, the mean absolute error was 0.33 eV (29% of the mean size) in rev-vdW-DF2, 0.49 (43%) in r²SCAN+rVV10, 0.33 (29%) in optB88-vdW and 0.29 (25%) in RPBE. In rev-vdW-DF2, all of them were too strong. RPBE's error is mostly that of NH₃ and two alkanes, which it binds too weakly or not at all. In rev-vdW-DF2, 7 differences between them of over 0.2 eV (0.61 on average) were 25% off, and 100% had the right sign. So rev-vdW-DF2 missed our pass mark (0.2 eV and 25%, with differences under 50% off and 85% right in sign). Trends between faces are barely tested. No measured case had a halogen, a precursor or a large ligand, or was on Mo or a compound.", "That check is of clean faces. Among spectators only two values were checked, water's binding among O on Ru and CO's barrier to burning among O on Rh (with 0.44 of a layer, against the measured 0.5), and the mean absolute error was 0.18 eV (20% of the mean size) in rev-vdW-DF2, 0.33 (37%) in r²SCAN+rVV10, 0.18 (21%) in optB88-vdW and 0.27 (30%) in RPBE. These are too few for a pass.", "A lower arrangement may exist. A fragment that is no step's reactant has seldom had such a start.", "Of 161 random states and tops on covered faces, a search twice as long from another seed found one lower by over 0.1 eV for 29 (18%), by 1.12 eV at most, and only a higher one for 25. It found one for 1 of the 2 that had none.", "In 14 random cases with no spin in the narrower cells, VASP's r²SCAN+rVV10 gave the saddles' heights over their two ends within 0.008 eV of this program's on average (1.0% of their mean size), and 0.04 eV at worst."], "search": "The learned potential PET-MAD relaxed 56 starts, and then 32 changes to the lowest. Some were set aside, as two spectators came within bonding distance (1 start). Another learned potential relaxed the lowest again. DFT relaxed 4 of the proposed structures.", "reaction": "CO(g) → CO*", "its_energy_eV": {"covered": {"rev-vdW-DF2": -2.35, "r²SCAN+rVV10": -2.44, "optB88-vdW": -2.23, "RPBE": -1.65, "range": "0.79 eV, 36% of their mean size (0.21 eV without RPBE)", "signs": "agree"}, "clean": {"rev-vdW-DF2": -1.97, "r²SCAN+rVV10": -2.17, "optB88-vdW": -1.91, "RPBE": -1.45}}, "rise_from_the_clean_face_eV": {"rev-vdW-DF2": -0.38, "r²SCAN+rVV10": -0.28, "optB88-vdW": -0.32, "RPBE": -0.2, "range": "0.18 eV, 61% of their mean size (0.10 eV without RPBE)", "signs": "agree"}, "in_rev-vdW-DF2": {"bonded": "C to 4 Mo; O to 1 Mo", "bonded_on_the_clean_face": "C to 2 Mo; O to 1 Mo", "bonds_to_the_slab_Å": {"C1–Mo(s)": [2.08, 2.24, 2.25, 2.36], "O2–Mo(s)": [2.02]}, "own_bonds_Å": {"C1–O2": 1.32}, "bader_charge_e": -1.17, "bader_charges_e": {"C1": -0.14, "O2": -1.03}, "work_function_eV": {"the_layer_alone": 5.08, "with_it": 5.22}, "wavenumbers_cm-1": "174 323 353 362 480 1167", "to_the_nearest_spectators_Å": ["C1–C(l) 3.10", "C1–C(l) 3.13", "O2–C(l) 3.45"], "structure_Å": "C1 0.00 0.00 0.49; O2 0.66 -0.50 1.51; Mo(s) 1.38 -1.71 0.07; Mo(s) 1.02 0.78 -1.36; Mo(s) -0.84 -1.31 -1.28; Mo(s) -1.55 1.20 -0.19; C(l) -2.50 -0.14 -1.34; C(l) 2.52 -0.65 -1.25; C(l) 1.33 -3.69 0.40"}, "notes_on_the_results": {"doubts": ["CO*, with the layer, moves an atom of the slab by about 1.54 Å, so it doesn't simply lie on the face as that was cut."]}, "run_times": ["a search for a fragment's layers with the learned potential PET-MAD (82 atoms): 2,179 s on 16 vCPUs (AMD EPYC).", "anneals by molecular dynamics, and relaxations with a learned potential, and not DFT (74 atoms): 106 s on one shared H100.", "relaxations with a learned potential, and not DFT, 2 runs (74 to 76 atoms): 1 to 2 s each on one shared H100.", "rev-vdW-DF2 relaxation of a slab in our DFT code, 9 runs (74 to 76 atoms): 49 to 118 s each on 16 vCPUs (AMD EPYC, Intel Xeon).", "rev-vdW-DF2 single point on a slab in our DFT code, with a search for lower electronic states, 4 runs (74 to 76 atoms): 37 to 571 s each on 16 vCPUs (AMD EPYC).", "a search for a fragment's poses with the learned potential PET-MAD (66 atoms): 71 s on 16 vCPUs (AMD EPYC).", "a search for a fragment's poses among spectators with the learned potential PET-MAD (76 atoms): 264 s on 16 vCPUs (AMD EPYC).", "r²SCAN+rVV10 single point on a slab in our DFT code, with a search for lower electronic states, 2 runs (74 to 76 atoms): 177 to 284 s each on 16 vCPUs (AMD EPYC, Intel Xeon).", "optB88-vdW single point on a slab in our DFT code, with a search for lower electronic states, 2 runs (74 to 76 atoms): 43 to 101 s each on 16 vCPUs (AMD EPYC, Intel Xeon).", "RPBE single point on a slab in our DFT code, with a search for lower electronic states, 2 runs (74 to 76 atoms): 37 to 40 s each on 16 vCPUs (AMD EPYC).", "rev-vdW-DF2 force constants of an adsorbate by finite differences in our DFT code (76 atoms): 327 s on 16 vCPUs (Intel Xeon)."]}